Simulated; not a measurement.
{"material": "amorphous GeO₂", "defect": "Zn in place of Ge", "method": "These results are calculated by density functional theory, in the hybrid HSE06 unless a key names another functional. The film is modelled by 6 periodic cells, with no surface, which were chosen from 11 for a low energy and a wide gap. First the learned potential PET-MAD-S 1.6 quenched them from the melt at about 60 K/ps, with springs to keep hot anions from pairing. r²SCAN then aged each by keeping whichever of over 100 local disturbances lowered it, and r²SCAN+rVV10 relaxed it to zero stress. Plain r²SCAN then relaxed its atoms once more. Each site is a random Ge atom of a cell. The film only relaxes about the defect, and isn't melted or annealed with it, so an impurity that was there during growth may be bonded otherwise. Our plane-wave PAW DFT code relaxed each charge at fixed volume and spin, first in r²SCAN (500 eV) from distorted starts and from the neighbouring charges' structures, and then in HSE06 (450 eV) from the best of those, at the k-point (¼, ¼, ¼), with Γ too for the band edges. Spin–orbit coupling and zero-point motion are left out. Charged cells have Kumagai and Oba's correction, and vertical levels that of Gake et al., both in our own code, with the film's dielectric constants from perturbation theory in r²SCAN, at Γ in one to three of its cells. A carrier that is trapped away from the defect gets a point charge of its own, even in a neutral cell. Where such a neutral has one pair and no spin, the defect's point charge is shifted by the dipole of the ions' moves. With a distant carrier the correction is rough, and can be off by more than the error stated below.", "known_error": "In our tests, mostly on vacancies, H and main-group guests in oxides and nitrides, a site's thermodynamic level in HSE06 moved by 0.05 eV in VASP at the same structures (root mean square), by 0.2 in a cell four times as large, and by 0.2 with 60% more starts, which moved a mean of six sites by 0.1. Most hardly moved, and a few by 1 eV or more. Those starts moved HSE06's vertical levels by 0.4 eV, and formation energies in both HSE06 and r²SCAN by 0.2, apart from two sites in Si₃N₄. Where we compared them, HSE06's gaps of such cells lay from about 1.5 eV under measured ones (SiO₂ and AlN) to about 1 over (Nb₂O₅), so whether a level near an edge is in a real film's gap isn't settled.", "check_against_measurements": "In HSE06, eleven vertical levels in amorphous oxides were 0.9 eV from measured absorption, photoemission and detrapping energies (root mean square), which misses our bar of 0.6, though an absorption also has the attraction that these leave out. The error in a change was 1.2 eV, against 2.1 for predicting none. HSE06's thermodynamic levels in two silicate glasses failed against redox potentials in melts: under 80% of pairs were in order, and changes were worse than predicting none. A melt compensates each charge and these cells don't, and the errors follow the defect's charge, by about 1 eV for each unit.", "definitions": "A level is the Fermi level at which two relaxed charges are equal in energy, whatever barrier lies between them. A vertical level keeps the atoms of its first charge, and has no attraction between electron and hole. Each method's edges are its own highest filled and lowest empty levels of the same cell with nothing added. They can be tail states, and they and the film's own traps can lie on the miscoordinated atoms that a fast quench leaves. U is the level at which a charge gains an electron less that at which it loses one. It is given only at sites where every carrier is on or beside the defect, and the spin on the Zn changes in both steps with no bond between anions made or broken, so its mean needn't be the difference of the mean levels. A carrier counts as spread if under about half of it lies in a sphere of 15 atoms' volume. So small a cell can't hold a shallow, hydrogen-like state. A state with no unpaired electron is spin-restricted. Each method has its own state of each charge, which is the lowest that it found before any correction, except that one with a spread carrier has to be 0.7 eV lower to count, and one with a carrier trapped elsewhere 0.5 eV. Charges that weren't tried can be lower, as the film itself can trap further carriers. A bond is any contact within 0.45 Å of the covalent radii's sum that no third atom bridges at over 80°. But two cations, or two anions, that have two N or O neighbours in common count as bonded only if they share a filled orbital near the gap. Formation energies have the Fermi level at the method's own valence edge, and exchange atoms with hcp Zn and Ge. They leave out what the glass itself gained, where undoing the defect shows a gain. If the Zn held all the change, its formal valence would be the charge plus 4. An atom's spin or share is that in its Voronoi cell. Where a state lists contacts between the film's cations, two that have an N or O neighbour in common appear only if they share a filled orbital near the gap. A real bond can be missing from that list.", "charges_tried": ["0", "−1", "−2"], "site": "5 of 6", "place_angstrom": [1.33, 9.04, 0.97], "bonds_of_the_Ge_that_was_there_in_r2scan": "O at 1.72, O at 1.76, O at 1.76, O at 1.78 Å", "the_host_cells_atoms_by_number_of_bonds_in_r2scan": {"Ge": {"4": 36}, "O": {"2": 72}}, "structure_before_relaxing_made_from_the_r2scan_host": {"lattice_angstrom": [[12.326, -0.205, -0.277], [-0.206, 11.805, -0.128], [-0.279, -0.127, 11.4]], "positions_angstrom": {"Ge1": [4.34, 6.1, 3.84], "Ge2": [3.3, 0.14, 9.24], "Ge3": [2.19, 4.35, 8.9], "Ge4": [5.08, 2.06, 2.57], "Ge5": [4.16, 5.97, 7.0], "Ge6": [8.89, 7.92, 3.61], "Ge7": [11.45, 9.47, 8.55], "Ge8": [5.05, 1.23, 6.77], "Ge9": [4.36, 2.43, 10.8], "Ge10": [7.1, 5.72, 4.65], "Ge11": [1.97, 9.57, 7.82], "Ge12": [6.59, 3.94, 7.17], "Ge13": [1.63, 4.59, 3.51], "Ge14": [11.07, 9.94, 3.8], "Ge15": [8.91, 7.89, 9.43], "Ge16": [0.25, 2.47, 1.56], "Ge17": [8.96, 4.91, 8.85], "Ge18": [4.72, 11.15, 3.91], "Ge19": [4.97, 8.71, 7.75], "Ge20": [1.49, 6.27, 11.2], "Ge21": [6.52, 8.93, 5.05], "Ge22": [4.21, 7.78, 1.2], "Ge23": [-0.07, 11.8, -0.16], "Ge24": [9.91, 2.14, 8.42], "Ge25": [1.78, 11.07, 4.94], "Ge26": [0.57, 1.84, 8.25], "Ge27": [-0.16, 6.57, 2.27], "Ge28": [6.85, 10.15, 9.62], "Ge29": [10.08, 4.5, 0.68], "Ge30": [7.22, 1.48, 10.13], "Ge31": [10.77, -0.15, 6.56], "Ge32": [2.85, 2.35, 4.96], "Ge33": [10.52, 0.23, 1.87], "Ge34": [8.05, 2.21, 1.78], "Ge35": [7.4, 8.48, 0.58], "O36": [3.23, 10.33, 4.32], "O37": [3.37, 3.57, 9.93], "O38": [3.03, 5.42, 2.92], "O39": [0.95, 1.52, 0.26], "O40": [9.11, 6.57, 8.31], "O41": [0.83, 5.72, 1.1], "O42": [0.9, 7.92, 10.92], "O43": [11.26, 3.22, 0.68], "O44": [4.82, 0.31, 2.57], "O45": [10.51, 10.1, 7.22], "O46": [8.13, 7.38, 10.91], "O47": [8.25, 8.95, 4.89], "O48": [11.92, 1.11, 2.44], "O49": [7.26, 4.5, 8.68], "O50": [7.61, 4.64, 5.91], "O51": [4.96, 4.43, 6.87], "O52": [0.27, 5.69, 3.72], "O53": [1.84, 3.76, 5.03], "O54": [7.19, -0.01, 9.24], "O55": [3.48, 6.52, 0.2], "O56": [4.59, 0.12, 8.04], "O57": [5.86, 2.55, 9.88], "O58": [3.05, 9.11, 1.33], "O59": [0.45, 8.76, 8.11], "O60": [2.81, 5.73, 8.04], "O61": [5.49, 0.42, 5.3], "O62": [8.57, 6.21, 3.86], "O63": [5.26, 9.51, 9.26], "O64": [1.95, 0.91, 4.52], "O65": [11.51, 1.82, 9.05], "O66": [6.77, 2.4, 2.94], "O67": [8.04, 8.41, 2.18], "O68": [6.19, 7.2, 5.11], "O69": [1.93, 1.17, 9.05], "O70": [0.47, 10.14, 4.3], "O71": [5.85, 9.59, 6.51], "O72": [3.6, 6.4, 5.4], "O73": [4.69, 7.49, 2.85], "O74": [10.52, 8.55, 9.69], "O75": [5.76, 5.04, 3.75], "O76": [10.76, 0.04, 0.12], "O77": [9.85, 3.79, 7.83], "O78": [0.74, 10.65, 0.89], "O79": [4.7, 2.92, 1.1], "O80": [6.48, 2.19, 7.13], "O81": [3.96, 0.72, 10.73], "O82": [5.35, 7.01, 7.78], "O83": [0.32, 8.25, 2.21], "O84": [8.77, 2.19, 9.74], "O85": [7.5, 10.12, -0.07], "O86": [5.73, 8.04, 0.39], "O87": [-0.04, 0.96, 6.87], "O88": [5.91, 9.89, 3.72], "O89": [9.18, 1.11, 2.51], "O90": [10.6, 8.24, 3.83], "O91": [9.54, 0.94, 7.18], "O92": [7.43, 1.29, 0.43], "O93": [7.95, 9.15, 8.67], "O94": [2.52, 10.31, 9.31], "O95": [3.27, 8.54, 7.31], "O96": [9.59, 4.95, 10.46], "O97": [1.19, 3.42, 7.83], "O98": [1.78, 10.89, 6.68], "O99": [1.07, 5.17, 9.96], "O100": [1.54, 3.29, 2.34], "O101": [10.51, 5.95, 1.6], "O102": [3.54, 2.09, 6.54], "O103": [10.4, 10.38, 2.26], "O104": [-0.26, 11.12, 9.6], "O105": [10.32, 11.2, 4.77], "O106": [8.61, 3.82, 1.36], "O107": [4.12, 2.75, 3.84], "Zn108": [1.33, 9.04, 0.97]}}, "gap_in_hse06_ev": 5.19, "gap_in_r2scan_ev": 3.9, "levels": [{"charges": "0/−1", "above_valence_edge_in_hse06_ev": 3.66, "below_conduction_edge_in_hse06_ev": 1.54, "above_valence_edge_in_r2scan_ev": 2.53, "notes_on_hse06": ["Here a carrier lies mainly on the film's atoms beyond the defect's first neighbours at charge 0, in a trap that the film has anyway or that the defect made."]}, {"charges": "−1/−2", "above_valence_edge_in_hse06_ev": 2.69, "below_conduction_edge_in_hse06_ev": 2.51, "above_valence_edge_in_r2scan_ev": 1.81, "notes_on_hse06": ["Here the spin changes on the atoms beside the Zn, and hardly on the Zn itself."]}, {"charges": "0/−2", "above_valence_edge_in_hse06_ev": 3.17, "below_conduction_edge_in_hse06_ev": 2.02, "above_valence_edge_in_r2scan_ev": 2.17, "notes_on_hse06": ["Here a carrier lies mainly on the film's atoms beyond the defect's first neighbours at charge 0, in a trap that the film has anyway or that the defect made."]}], "vertical_levels": [{"from_charge": "−1", "to_charge": "−2", "above_valence_edge_in_hse06_ev": 4.37, "below_conduction_edge_in_hse06_ev": 0.83}, {"from_charge": "−2", "to_charge": "−1", "above_valence_edge_in_hse06_ev": 1.38, "below_conduction_edge_in_hse06_ev": 3.82}], "states_in_hse06": [{"charge": "0", "unpaired_electrons": 0, "carriers": "some trapped elsewhere in the film", "lowest_of_the_charges_tried_at_fermi_levels": "below 3.17 eV", "correction_included_in_hse06_ev": 0.01, "bonds_of_the_added_Zn": "O at 1.79, O at 1.89, O at 2.04 Å", "new_bonds_between_anions": ["O78–O104 at 1.46 Å"], "trapped_pairs": [{"what": "two holes, in a new bond", "mainly_on": [{"atom": "O78", "from_the_added_atom_angstrom": 5.5, "bonds": "O at 1.46, Ge at 1.79 Å"}, {"atom": "O104", "from_the_added_atom_angstrom": 4.4, "bonds": "O at 1.46, Ge at 1.79 Å"}]}], "other_minima": [{"uncorrected_energy_over_this_in_hse06_ev": 0.73, "unpaired_electrons": 0}, {"uncorrected_energy_over_this_in_hse06_ev": 1.49, "unpaired_electrons": 2}, {"uncorrected_energy_over_this_in_hse06_ev": 2.37, "unpaired_electrons": 2, "carriers": "on or beside the defect"}], "unpaired_electrons_tried_in_either_method": [0, 2], "starts": {"HSE06": 5, "r²SCAN": 33}, "largest_force_ev_per_angstrom": 0.021, "relaxed_positions_of_atoms_that_moved_over_0.15_angstrom": {"Ge1": [4.19, 6.12, 3.79], "Ge2": [3.23, -0.03, 8.59], "Ge3": [2.5, 4.23, 8.97], "Ge4": [4.74, 2.0, 2.36], "Ge6": [8.96, 8.28, 3.65], "Ge7": [11.32, 9.6, 8.46], "Ge8": [5.1, 1.24, 6.49], "Ge9": [4.45, 2.15, 10.64], "Ge10": [7.08, 5.93, 4.5], "Ge11": [1.94, 8.87, 8.69], "Ge12": [6.7, 3.9, 6.83], "Ge13": [1.64, 4.29, 3.32], "Ge14": [12.17, 9.09, 3.31], "Ge16": [-0.22, 2.54, 1.81], "Ge17": [8.69, 4.85, 9.08], "Ge18": [4.61, 11.04, 3.66], "Ge20": [1.84, 6.45, 11.05], "Ge22": [4.55, 7.95, 1.29], "Ge23": [-1.01, 11.37, 1.26], "Ge24": [10.1, 2.33, 8.64], "Ge25": [1.95, 10.99, 5.23], "Ge29": [9.89, 4.62, 0.87], "Ge30": [7.55, 1.41, 10.53], "Ge31": [10.78, 0.22, 6.56], "Ge32": [2.72, 2.21, 4.93], "Ge33": [10.15, 0.79, 3.45], "Ge34": [7.95, 2.37, 2.15], "Ge35": [7.63, 8.59, 0.71], "O37": [3.84, 3.19, 9.4], "O38": [2.97, 5.28, 2.86], "O39": [-0.02, 1.04, 0.95], "O40": [8.48, 6.46, 8.48], "O41": [0.73, 6.57, 0.66], "O42": [1.53, 7.73, 9.9], "O43": [11.19, 3.48, 0.57], "O44": [4.69, 0.23, 2.34], "O45": [10.39, 10.58, 7.37], "O46": [8.5, 7.72, 11.03], "O47": [8.2, 9.16, 4.97], "O48": [11.35, 2.01, 3.08], "O49": [7.29, 4.02, 8.45], "O50": [7.68, 4.77, 5.66], "O51": [5.08, 4.46, 6.65], "O52": [0.14, 5.17, 3.24], "O53": [1.67, 3.59, 4.92], "O54": [7.29, 0.05, 9.49], "O55": [3.71, 6.8, 0.29], "O56": [4.85, 0.32, 7.94], "O57": [6.16, 2.45, 10.57], "O58": [4.07, 9.57, 1.1], "O59": [0.45, 9.33, 7.94], "O60": [2.99, 5.64, 8.1], "O61": [5.29, 0.43, 4.98], "O62": [8.47, 6.59, 3.68], "O64": [1.9, 0.73, 4.57], "O65": [11.67, 1.8, 9.17], "O66": [6.31, 2.66, 2.56], "O67": [8.48, 8.98, 2.14], "O69": [1.94, 1.02, 9.12], "O70": [0.53, 10.02, 5.0], "O71": [5.65, 9.65, 6.46], "O73": [4.3, 7.64, 2.98], "O74": [10.51, 8.16, 8.94], "O75": [5.72, 5.24, 3.63], "O76": [10.15, -0.37, 2.14], "O77": [10.09, 4.06, 8.37], "O78": [-1.52, 10.64, -0.29], "O79": [4.11, 2.57, 0.84], "O80": [6.56, 2.18, 6.57], "O81": [4.12, 0.45, 10.33], "O83": [0.6, 7.83, 3.08], "O84": [8.99, 2.15, 9.95], "O85": [7.14, 10.11, -0.03], "O86": [6.24, 7.58, 0.94], "O87": [0.09, 1.07, 6.9], "O89": [8.6, 1.55, 3.55], "O90": [10.64, 8.51, 3.88], "O91": [9.69, 1.44, 7.19], "O92": [8.17, 1.26, 0.82], "O94": [2.63, 10.3, 9.45], "O95": [3.16, 8.45, 7.52], "O96": [8.74, 4.88, 10.81], "O97": [1.31, 3.45, 7.97], "O98": [2.37, 11.11, 6.9], "O99": [1.75, 4.84, 10.4], "O100": [1.41, 3.06, 2.1], "O101": [10.54, 6.14, 1.5], "O103": [12.36, 10.11, 1.9], "O104": [-0.62, 10.67, 10.27], "O105": [10.23, 11.69, 4.77], "O106": [8.71, 3.93, 1.95], "O107": [3.81, 2.67, 3.64], "Zn108": [3.94, 10.78, -0.22]}}, {"charge": "−1", "unpaired_electrons": 1, "carriers": "on or beside the defect", "correction_included_in_hse06_ev": 0.24, "bonds_of_the_added_Zn": "O at 1.83, O at 2.01, O at 2.02, O at 2.16 Å", "atoms_with_most_spin": [{"atom": "O78", "spin": 0.93, "from_the_added_atom_angstrom": 2.2, "bonds": "Ge at 1.84, Zn at 2.16 Å"}], "other_minima": [{"uncorrected_energy_over_this_in_hse06_ev": -0.42, "unpaired_electrons": 1, "carriers": "some trapped elsewhere in the film"}, {"uncorrected_energy_over_this_in_hse06_ev": 0.59, "unpaired_electrons": 1}, {"uncorrected_energy_over_this_in_hse06_ev": 2.09, "unpaired_electrons": 1, "carriers": "some spread over the cell"}], "unpaired_electrons_tried_in_either_method": [1], "starts": {"HSE06": 5, "r²SCAN": 19}, "largest_force_ev_per_angstrom": 0.016, "relaxed_positions_of_atoms_that_moved_over_0.15_angstrom": {"Ge1": [4.22, 6.24, 3.83], "Ge2": [3.07, -0.01, 8.67], "Ge3": [2.34, 4.23, 9.0], "Ge6": [8.94, 8.23, 3.83], "Ge7": [11.25, 9.84, 8.36], "Ge9": [4.38, 2.09, 10.64], "Ge10": [7.04, 5.88, 4.55], "Ge11": [1.77, 8.84, 8.7], "Ge12": [6.61, 4.0, 6.99], "Ge13": [1.67, 4.49, 3.38], "Ge14": [11.9, 9.26, 3.49], "Ge17": [8.8, 4.86, 9.02], "Ge19": [4.76, 8.65, 7.83], "Ge20": [1.82, 6.47, 11.12], "Ge21": [6.43, 8.98, 5.21], "Ge22": [4.54, 8.04, 1.31], "Ge23": [-0.27, 11.78, 0.04], "Ge24": [9.89, 2.21, 8.19], "Ge25": [1.98, 11.03, 5.27], "Ge28": [6.68, 9.99, 9.72], "Ge30": [7.38, 1.27, 10.16], "Ge31": [10.82, 0.17, 6.11], "Ge33": [10.8, 0.18, 2.66], "Ge34": [8.24, 1.97, 1.94], "Ge35": [7.68, 8.55, 0.86], "O36": [3.31, 10.25, 4.43], "O37": [3.66, 3.24, 9.56], "O39": [0.85, 1.45, 0.39], "O40": [9.21, 6.5, 8.61], "O41": [0.77, 6.51, 0.81], "O42": [1.47, 7.77, 10.01], "O43": [11.43, 3.47, 0.41], "O45": [10.39, 10.58, 7.06], "O46": [8.5, 7.57, 11.19], "O47": [8.17, 9.05, 5.18], "O48": [11.81, 1.64, 2.69], "O49": [7.15, 4.56, 8.54], "O50": [7.61, 4.73, 5.73], "O51": [4.99, 4.48, 6.65], "O52": [0.24, 5.47, 3.49], "O53": [1.81, 3.61, 4.88], "O54": [7.28, -0.24, 9.31], "O55": [3.71, 6.84, 0.33], "O56": [4.72, 0.32, 8.09], "O57": [5.98, 2.26, 9.98], "O58": [4.13, 9.65, 1.01], "O59": [0.23, 9.1, 7.96], "O62": [8.43, 6.55, 3.75], "O63": [5.05, 9.46, 9.35], "O64": [2.1, 0.74, 4.51], "O65": [11.44, 1.82, 8.87], "O66": [6.76, 2.29, 2.82], "O67": [8.56, 8.97, 2.3], "O70": [0.61, 10.0, 5.05], "O71": [5.58, 9.59, 6.6], "O73": [4.3, 7.77, 3.02], "O74": [10.34, 8.88, 9.48], "O75": [5.7, 5.27, 3.63], "O76": [10.77, 0.07, 0.71], "O77": [9.83, 3.94, 7.95], "O78": [1.05, 10.56, 0.45], "O79": [4.62, 2.62, 0.94], "O80": [6.53, 2.26, 6.96], "O81": [3.76, 0.45, 10.48], "O83": [0.31, 8.22, 2.79], "O84": [8.76, 2.05, 9.49], "O85": [7.26, 10.04, 0.03], "O86": [6.25, 7.61, 1.08], "O87": [0.08, 1.11, 6.67], "O89": [9.13, 0.76, 2.8], "O90": [10.6, 8.34, 4.22], "O91": [9.64, 1.34, 6.71], "O92": [7.81, 1.18, 0.46], "O93": [7.62, 8.84, 8.8], "O94": [2.38, 10.31, 9.46], "O95": [3.03, 8.43, 7.58], "O96": [8.9, 4.67, 10.74], "O97": [1.16, 3.53, 7.94], "O98": [2.24, 11.12, 6.97], "O99": [1.61, 4.9, 10.42], "O100": [1.58, 3.39, 2.05], "O103": [11.54, 10.47, 2.32], "O104": [-0.5, 11.27, 9.74], "O105": [10.51, 11.49, 4.36], "O106": [8.98, 3.55, 1.83], "O107": [4.11, 2.71, 3.7], "Zn108": [3.15, 10.81, -0.02]}}, {"charge": "−2", "unpaired_electrons": 0, "lowest_of_the_charges_tried_at_fermi_levels": "above 3.17 eV", "correction_included_in_hse06_ev": 1.07, "bonds_of_the_added_Zn": "O at 1.87, O at 1.88, O at 2.10, O at 2.17 Å", "other_minima": [{"uncorrected_energy_over_this_in_hse06_ev": 0.18, "unpaired_electrons": 0}], "unpaired_electrons_tried_in_either_method": [0], "starts": {"HSE06": 3, "r²SCAN": 14}, "largest_force_ev_per_angstrom": 0.013, "relaxed_positions_of_atoms_that_moved_over_0.15_angstrom": {"Ge1": [4.2, 6.25, 3.82], "Ge2": [3.08, -0.04, 8.73], "Ge3": [2.35, 4.21, 9.02], "Ge4": [5.09, 1.92, 2.49], "Ge6": [8.94, 8.17, 3.85], "Ge7": [11.26, 9.88, 8.39], "Ge9": [4.36, 2.05, 10.66], "Ge10": [7.01, 5.85, 4.56], "Ge11": [1.77, 8.83, 8.71], "Ge12": [6.58, 3.99, 7.01], "Ge13": [1.65, 4.46, 3.37], "Ge14": [11.85, 9.21, 3.51], "Ge17": [8.78, 4.85, 9.03], "Ge19": [4.76, 8.64, 7.83], "Ge20": [1.79, 6.46, 11.12], "Ge21": [6.44, 8.97, 5.21], "Ge22": [4.55, 8.04, 1.27], "Ge23": [-0.07, 11.74, 0.06], "Ge24": [9.89, 2.22, 8.2], "Ge25": [1.97, 11.01, 5.3], "Ge28": [6.68, 9.96, 9.74], "Ge30": [7.38, 1.25, 10.17], "Ge31": [10.84, 0.15, 6.13], "Ge33": [10.83, 0.16, 2.62], "Ge34": [8.25, 1.95, 1.95], "Ge35": [7.68, 8.5, 0.86], "O36": [3.31, 10.22, 4.47], "O37": [3.68, 3.25, 9.59], "O40": [9.19, 6.49, 8.61], "O41": [0.74, 6.51, 0.8], "O42": [1.44, 7.7, 9.96], "O43": [11.42, 3.47, 0.47], "O45": [10.39, 10.55, 7.04], "O46": [8.51, 7.54, 11.19], "O47": [8.17, 9.01, 5.19], "O48": [11.9, 1.58, 2.7], "O49": [7.12, 4.57, 8.56], "O50": [7.57, 4.71, 5.74], "O51": [4.97, 4.47, 6.64], "O52": [0.22, 5.43, 3.48], "O53": [1.82, 3.6, 4.88], "O54": [7.28, -0.26, 9.32], "O55": [3.68, 6.82, 0.33], "O56": [4.72, 0.3, 8.11], "O57": [5.98, 2.24, 10.0], "O58": [4.24, 9.65, 0.88], "O59": [0.23, 9.13, 7.96], "O60": [2.86, 5.61, 8.12], "O62": [8.41, 6.49, 3.77], "O63": [5.06, 9.43, 9.35], "O64": [2.11, 0.72, 4.53], "O65": [11.45, 1.91, 8.88], "O66": [6.77, 2.23, 2.83], "O67": [8.51, 8.9, 2.33], "O70": [0.58, 10.01, 5.03], "O71": [5.58, 9.57, 6.6], "O73": [4.3, 7.77, 2.99], "O74": [10.38, 8.84, 9.47], "O75": [5.66, 5.26, 3.63], "O76": [10.95, 0.13, 0.72], "O77": [9.77, 3.94, 7.93], "O78": [1.13, 10.67, 0.66], "O79": [4.63, 2.59, 0.95], "O80": [6.51, 2.25, 6.98], "O81": [3.76, 0.42, 10.5], "O83": [0.32, 8.17, 2.86], "O84": [8.74, 2.05, 9.48], "O85": [7.29, 10.01, 0.04], "O86": [6.25, 7.55, 1.05], "O87": [0.09, 1.09, 6.72], "O89": [9.18, 0.78, 2.79], "O90": [10.6, 8.24, 4.27], "O91": [9.64, 1.32, 6.72], "O92": [7.84, 1.15, 0.46], "O93": [7.64, 8.84, 8.81], "O94": [2.41, 10.27, 9.47], "O95": [3.03, 8.4, 7.58], "O96": [8.9, 4.65, 10.74], "O98": [2.26, 11.11, 6.99], "O99": [1.6, 4.88, 10.43], "O100": [1.59, 3.37, 2.04], "O103": [11.24, 10.29, 2.33], "O104": [-0.58, 11.35, 9.72], "O105": [10.55, 11.53, 4.36], "O106": [8.93, 3.57, 1.84], "Zn108": [2.93, 10.75, 0.13]}}]}